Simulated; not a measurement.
{"material": "Mo₂C on GaN(10-10)", "family": "contacts to nitride semiconductors", "design": {"semiconductor": "GaN", "face": "(10-10)", "contact": "Mo2C"}, "name": "Mo₂C on GaN(10-10)", "semiconductor": "GaN", "semiconductor_face": "(10-10)", "contact": "Mo2C", "contact_structure": "ζ-Fe₂N type", "contact_space_group": "Pbcn", "spin": "none, so any magnetic order is left out", "terminating_element": null, "segregated_element": null, "method": "Periodic cells of alternating semiconductor and contact, each with two interfaces and its own orientation of the contact, which takes the strain. The learned potential PET-MAD chose each cell's endings and arrangement. Our DFT code then relaxed all but the semiconductor's middle in r²SCAN (PAW, 480 eV). A barrier joins r²SCAN's Fermi level to the bulk's HSE06 band edges through the electrostatic potential in that middle, with spin–orbit coupling in the valence edge. It and the interface energy are means of the cell's two interfaces. The interface energy is against the bulk semiconductor and the strained contact, whose strain energy is the learned potential's, at the chemical potentials given, which are in the middle of any range that is left free, and against the pure element for any added atoms. That with no reservoir has each cell at the potentials that favour it least, of those that the two crystals allow. A relaxation has settled once its forces are under 0.12 eV/Å and the next step promises under 0.03 eV, or once they are under 0.35 eV/Å and two steps have gained under 0.03 eV.", "check_against_measurements": {"summary": "This method failed its comparison with measurements on such contacts. Against published electron barriers of 13 contacts on GaN and AlN, it was 1.16 eV off (root mean square), though studies of n-type and p-type layers differ by more than that among themselves. Within one study, the difference between two contacts was 1.00 eV off, which is worse than the 0.42 eV of predicting none. AlGaN₂, BN, most compounds and interface energies are unchecked. That comparison came before the search was made to favour stoichiometric faces, and a rerun of most of its cases was still worse than predicting none. The calculated gaps of GaN and AlN are 3.15 and 5.61 eV, against a measured 3.43 (Liu et al., MRS Proceedings) and 6.02 (Physical Review B 82, 075208, 2010). So these values are this method's, and aren't known to be a real contact's.", "properties": {}}, "notes": ["every interface is clean and at 0 K; the search lets the outer 3 to 4 Å of each crystal mix, which for a reactive metal can take up most or all of the contact, as that may be only 11 Å thick", "the search is short and can miss the lowest arrangement, and the barriers have no image lowering or band bending", "the k-mesh is shifted to leave out the zone's centre, so states at a band's very edge aren't sampled; a negative barrier means that the Fermi level lies in the band, and its size is rough", "VASP supplied the band edges' small steps from the k-mesh to the true extrema, and the spin–orbit shift", "in choosing the cells, any more or less N than a stoichiometric face has was priced at whichever end of the semiconductor's range of chemical potentials favours it least"], "electron_barrier_eV": 0.75, "hole_barrier_eV": 2.4, "hse06_band_gap_eV": 3.15, "interface_energy_J_per_m2": 2.22, "interface_energy_with_no_reservoir_J_per_m2": 2.3, "values_are": "means over the cells", "cells_without_a_result": 0, "barrier_standard_error_eV": 0.19, "barrier_standard_error_is": "from the 0.27 eV by which such a contact's cells usually scatter", "chemical_potentials_against_the_elements_eV": {"Ga": -0.65, "N": -0.65, "Mo": -0.13, "C": -0.26}, "cells": [{"contact_face": "(010)", "contact_strains_percent": [1.2, -0.3], "area_angstrom2": 49.7, "formula": "C23Ga48Mo48N48", "electron_barrier_eV": 0.94, "hole_barrier_eV": 2.21, "interface_energy_J_per_m2": 2.33, "k_mesh": [6, 4, 1], "largest_force_eV_per_angstrom": 0.062, "relaxation_settled": true, "thickest_mixed_layer_angstrom": 0.0, "contact_atoms": 71, "contact_atoms_over_3.6_angstrom_from_the_semiconductors": 48, "structure_from_the_learned_potential": {"lattice_angstrom": [[0.0, 5.194, 0.0], [-9.565, 0.0, 0.0], [-0.918, -0.085, 40.547]], "species": ["C", "C", "Mo", "Mo", "Mo", "Mo", "Mo", "Mo", "Mo", "Mo", "C", "C", "C", "Mo", "Mo", "C", "Mo", "Mo", "N", "N", "Ga", "N", "Ga", "Ga", "Ga", "Ga", "N", "N", "Ga", "N", "N", "N", "N", "Ga", "Ga", "Ga", "Ga", "N", "Ga", "N", "Ga", "N", "Ga", "N", "Ga", "N", "Ga", "N", "Ga", "N", "Ga", "N", "Ga", "N", "Ga", "N", "Ga", "N", "Ga", "N", "Ga", "N", "Ga", "N", "Ga", "N", "Ga", "N", "Ga", "N", "Ga", "N", "Ga", "N", "Ga", "N", "Ga", "N", "Ga", "N", "Ga", "N", "Ga", "N", "Ga", "Ga", "Ga", "N", "N", "N", "Ga", "N", "N", "Ga", "Ga", "N", "N", "Ga", "Ga", "N", "Ga", "N", "Ga", "Ga", "N", "N", "Ga", "N", "N", "N", "N", "Ga", "Ga", "Ga", "C", "Mo", "Mo", "Mo", "Mo", "Mo", "C", "C", "Mo", "Mo", "Mo", "Mo", "Mo", "C", "C", "Mo", "Mo", "C", "C", "Mo", "Mo", "Mo", "Mo", "Mo", "Mo", "Mo", "Mo", "C", "C", "C", "C", "Mo", "Mo", "Mo", "Mo", "Mo", "Mo", "Mo", "Mo", "C", "C", "C", "C", "Mo", "Mo", "Mo", "Mo", "Mo", "Mo", "Mo", "Mo", "C", "C"], "cartesian_positions_angstrom": [[-7.884, 2.924, -13.794], [-3.096, 2.928, -13.711], [-6.657, 1.199, -13.697], [-9.121, 4.643, -13.692], [-4.351, 4.636, -13.629], [-1.878, 1.203, -13.624], [-9.136, 2.013, -12.402], [-6.64, 3.833, -12.372], [-4.363, 2.043, -12.286], [-1.896, 3.786, -12.194], [-7.895, 0.323, -12.158], [-3.123, 0.328, -12.117], [-0.689, 2.855, -10.781], [-9.231, 4.634, -10.785], [-6.59, 1.2, -10.771], [-5.478, 2.932, -10.74], [-1.776, 1.086, -10.646], [-4.418, 4.73, -10.614], [-6.141, 5.266, -9.249], [-3.258, 0.729, -9.229], [-3.438, 2.725, -9.245], [-0.169, 0.58, -9.201], [-6.782, 3.367, -9.195], [-9.201, 2.443, -9.099], [-3.182, 5.22, -7.415], [-0.031, 5.136, -7.368], [-3.188, 3.251, -7.391], [-9.56, 3.188, -7.343], [-6.328, 5.243, -7.284], [-6.392, 3.262, -7.282], [-7.983, 0.635, -6.475], [-1.602, 0.621, -6.451], [-4.742, 0.669, -6.424], [-1.606, 2.57, -6.457], [-4.778, 2.616, -6.438], [-7.966, 2.589, -6.384], [-4.773, 0.005, -4.584], [-4.781, 3.245, -4.604], [-1.599, -0.006, -4.599], [-1.597, 3.228, -4.622], [-7.974, 0.001, -4.594], [-7.974, 3.242, -4.581], [-6.377, 2.599, -3.682], [-6.377, 0.642, -3.682], [-3.188, 2.599, -3.682], [-3.188, 0.642, -3.682], [0.0, 2.599, -3.682], [0.0, 0.642, -3.682], [-3.188, 0.002, -1.841], [-3.188, 3.239, -1.841], [0.0, 0.002, -1.841], [0.0, 3.239, -1.841], [-6.377, 0.002, -1.841], [-6.377, 3.239, -1.841], [-4.783, 2.599, -0.92], [-4.783, 0.642, -0.92], [-1.594, 2.599, -0.92], [-1.594, 0.642, -0.92], [-7.971, 2.599, -0.92], [-7.971, 0.642, -0.92], [-1.594, 0.002, 0.92], [-1.594, 3.239, 0.92], [-7.971, 0.002, 0.92], [-7.971, 3.239, 0.92], [-4.783, 0.002, 0.92], [-4.783, 3.239, 0.92], [-3.188, 2.599, 1.841], [-3.188, 0.642, 1.841], [0.0, 2.599, 1.841], [0.0, 0.642, 1.841], [-6.377, 2.599, 1.841], [-6.377, 0.642, 1.841], [0.0, 0.002, 3.682], [0.0, 3.239, 3.682], [-6.377, 0.002, 3.682], [-6.377, 3.239, 3.682], [-3.188, 0.002, 3.682], [-3.188, 3.239, 3.682], [-1.596, 2.598, 4.582], [-1.596, 0.645, 4.596], [-7.966, 2.599, 4.593], [-7.969, 0.642, 4.607], [-4.784, 2.598, 4.594], [-4.785, 0.642, 4.609], [-1.598, 5.197, 6.422], [-4.788, 5.194, 6.44], [-7.961, 5.197, 6.439], [-1.601, 3.243, 6.419], [-4.789, 3.237, 6.443], [-7.956, 3.238, 6.442], [-0.005, 2.6, 7.306], [-0.003, 0.648, 7.341], [-3.19, 0.642, 7.358], [-3.187, 2.596, 7.331], [-6.369, 2.594, 7.367], [-6.372, 0.636, 7.396], [-0.014, 3.26, 9.133], [-0.011, 5.203, 9.167], [-3.184, 5.189, 9.184], [-3.187, 3.242, 9.168], [-6.372, 5.185, 9.236], [-6.359, 3.231, 9.249], [-8.01, 2.622, 10.029], [-1.589, 2.624, 10.068], [-7.984, 0.643, 10.086], [-1.604, 0.668, 10.098], [-4.738, 2.586, 10.129], [-4.765, 0.626, 10.154], [-1.512, 3.352, 11.848], [-4.532, 3.244, 11.94], [-8.334, 2.72, 11.944], [-1.472, 0.168, 11.991], [-4.642, 5.203, 11.999], [-8.234, 0.65, 12.016], [-6.446, 0.282, 13.21], [-0.444, 2.276, 13.26], [-2.919, 3.509, 13.268], [-7.513, 3.68, 13.404], [-5.371, 2.097, 13.435], [-2.806, 0.886, 14.483], [-8.814, 2.889, 14.82], [-4.053, 2.763, 14.845], [-0.556, 4.645, 14.84], [-7.56, 1.125, 14.935], [-5.291, 4.578, 14.94], [-2.801, 3.714, 16.204], [-0.45, 1.987, 16.265], [-3.938, 0.264, 16.245], [-8.843, 0.249, 16.316], [-7.61, 3.728, 16.338], [-5.236, 1.939, 16.328], [-6.412, 2.843, 17.844], [-1.667, 2.829, 17.788], [-5.194, 4.564, 17.799], [-0.444, 4.537, 17.792], [-7.645, 1.132, 17.831], [-2.83, 1.098, 17.774], [-5.189, 1.938, 19.293], [-0.432, 1.955, 19.283], [-7.625, 3.726, 19.314], [-2.847, 3.715, 19.276], [-6.409, 0.237, 19.294], [-1.639, 0.232, 19.287], [-8.818, 2.828, 20.824], [-4.019, 2.838, 20.818], [-5.238, 4.545, 20.832], [-0.466, 4.539, 20.825], [-7.592, 1.125, 20.83], [-2.806, 1.124, 20.817], [-5.241, 1.947, 22.29], [-0.47, 1.944, 22.292], [-7.592, 3.722, 22.295], [-2.806, 3.727, 22.29], [-8.815, 0.235, 22.296], [-4.019, 0.242, 22.302], [-6.403, 2.831, 23.831], [-1.654, 2.843, 23.833], [-5.189, 4.545, 23.838], [-0.432, 4.558, 23.825], [-7.618, 1.114, 23.816], [-2.862, 1.126, 23.847], [-5.191, 1.95, 25.319], [-0.431, 1.935, 25.275], [-7.626, 3.739, 25.275], [-2.858, 3.722, 25.333], [-6.394, 0.238, 25.311], [-1.662, 0.242, 25.322]]}, "structure_relaxed_in_r2scan": {"lattice_angstrom": [[0.0, 5.194, 0.0], [-9.565, 0.0, 0.0], [-0.877, -0.08, 40.554]], "species": ["C", "C", "Mo", "Mo", "Mo", "Mo", "Mo", "Mo", "Mo", "Mo", "C", "C", "C", "Mo", "Mo", "C", "Mo", "Mo", "N", "N", "Ga", "N", "Ga", "Ga", "Ga", "Ga", "N", "N", "Ga", "N", "N", "N", "N", "Ga", "Ga", "Ga", "Ga", "N", "Ga", "N", "Ga", "N", "Ga", "N", "Ga", "N", "Ga", "N", "Ga", "N", "Ga", "N", "Ga", "N", "Ga", "N", "Ga", "N", "Ga", "N", "Ga", "N", "Ga", "N", "Ga", "N", "Ga", "N", "Ga", "N", "Ga", "N", "Ga", "N", "Ga", "N", "Ga", "N", "Ga", "N", "Ga", "N", "Ga", "N", "Ga", "Ga", "Ga", "N", "N", "N", "Ga", "N", "N", "Ga", "Ga", "N", "N", "Ga", "Ga", "N", "Ga", "N", "Ga", "Ga", "N", "N", "Ga", "N", "N", "N", "N", "Ga", "Ga", "Ga", "C", "Mo", "Mo", "Mo", "Mo", "Mo", "C", "C", "Mo", "Mo", "Mo", "Mo", "Mo", "C", "C", "Mo", "Mo", "C", "C", "Mo", "Mo", "Mo", "Mo", "Mo", "Mo", "Mo", "Mo", "C", "C", "C", "C", "Mo", "Mo", "Mo", "Mo", "Mo", "Mo", "Mo", "Mo", "C", "C", "C", "C", "Mo", "Mo", "Mo", "Mo", "Mo", "Mo", "Mo", "Mo", "C", "C"], "cartesian_positions_angstrom": [[-7.913, 2.909, -13.802], [-3.126, 2.902, -13.727], [-6.692, 1.186, -13.715], [-9.143, 4.626, -13.711], [-4.364, 4.632, -13.658], [-1.914, 1.171, -13.646], [-9.133, 2.014, -12.37], [-6.689, 3.811, -12.362], [-4.394, 2.019, -12.3], [-1.917, 3.772, -12.208], [-7.92, 0.311, -12.187], [-3.158, 0.306, -12.108], [-0.731, 2.867, -10.747], [-9.214, 4.599, -10.804], [-6.637, 1.222, -10.795], [-5.506, 2.919, -10.745], [-1.797, 1.09, -10.667], [-4.451, 4.696, -10.612], [-6.154, 5.3, -9.243], [-3.248, 0.747, -9.224], [-3.472, 2.735, -9.222], [-0.166, 0.538, -9.211], [-6.764, 3.398, -9.201], [-9.21, 2.412, -9.105], [-3.178, 5.228, -7.418], [-0.035, 5.128, -7.377], [-3.186, 3.267, -7.356], [-9.559, 3.182, -7.337], [-6.325, 5.26, -7.293], [-6.396, 3.279, -7.276], [-7.986, 0.639, -6.47], [-1.596, 0.621, -6.444], [-4.74, 0.682, -6.42], [-1.606, 2.57, -6.454], [-4.778, 2.628, -6.436], [-7.968, 2.592, -6.39], [-4.773, 0.008, -4.593], [-4.783, 3.249, -4.591], [-1.599, -0.008, -4.603], [-1.594, 3.23, -4.608], [-7.974, 0.002, -4.604], [-7.974, 3.244, -4.575], [-6.377, 2.599, -3.682], [-6.377, 0.642, -3.682], [-3.188, 2.599, -3.682], [-3.188, 0.642, -3.682], [0.0, 2.599, -3.682], [0.0, 0.642, -3.682], [-3.188, 0.002, -1.841], [-3.188, 3.239, -1.841], [0.0, 0.002, -1.841], [0.0, 3.239, -1.841], [-6.377, 0.002, -1.841], [-6.377, 3.239, -1.841], [-4.783, 2.599, -0.92], [-4.783, 0.642, -0.92], [-1.594, 2.599, -0.92], [-1.594, 0.642, -0.92], [-7.971, 2.599, -0.92], [-7.971, 0.642, -0.92], [-1.594, 0.002, 0.92], [-1.594, 3.239, 0.92], [-7.971, 0.002, 0.92], [-7.971, 3.239, 0.92], [-4.783, 0.002, 0.92], [-4.783, 3.239, 0.92], [-3.188, 2.599, 1.841], [-3.188, 0.642, 1.841], [0.0, 2.599, 1.841], [0.0, 0.642, 1.841], [-6.377, 2.599, 1.841], [-6.377, 0.642, 1.841], [0.0, 0.002, 3.682], [0.0, 3.239, 3.682], [-6.377, 0.002, 3.682], [-6.377, 3.239, 3.682], [-3.188, 0.002, 3.682], [-3.188, 3.239, 3.682], [-1.596, 2.598, 4.586], [-1.595, 0.645, 4.592], [-7.967, 2.599, 4.599], [-7.969, 0.643, 4.602], [-4.786, 2.598, 4.599], [-4.785, 0.642, 4.603], [-1.599, 5.198, 6.429], [-4.79, 5.195, 6.445], [-7.965, 5.199, 6.445], [-1.603, 3.244, 6.414], [-4.794, 3.239, 6.44], [-7.957, 3.242, 6.439], [-0.008, 2.605, 7.314], [-0.003, 0.653, 7.338], [-3.193, 0.643, 7.351], [-3.19, 2.597, 7.335], [-6.372, 2.595, 7.376], [-6.376, 0.636, 7.39], [-0.02, 3.27, 9.127], [-0.013, 5.213, 9.181], [-3.186, 5.189, 9.192], [-3.194, 3.242, 9.158], [-6.377, 5.188, 9.247], [-6.363, 3.233, 9.244], [-8.017, 2.618, 10.022], [-1.598, 2.628, 10.076], [-7.983, 0.657, 10.099], [-1.607, 0.678, 10.086], [-4.737, 2.569, 10.128], [-4.77, 0.615, 10.148], [-1.519, 3.345, 11.842], [-4.513, 3.188, 11.932], [-8.366, 2.815, 11.921], [-1.417, 0.131, 11.974], [-4.673, 5.164, 12.0], [-8.222, 0.675, 12.057], [-6.435, 0.251, 13.191], [-0.438, 2.232, 13.258], [-2.933, 3.555, 13.291], [-7.477, 3.64, 13.386], [-5.405, 2.076, 13.434], [-2.768, 0.836, 14.45], [-8.829, 2.868, 14.786], [-4.022, 2.768, 14.806], [-0.518, 4.659, 14.826], [-7.607, 1.099, 14.895], [-5.275, 4.569, 14.953], [-2.783, 3.699, 16.217], [-0.446, 1.965, 16.256], [-3.912, 0.237, 16.238], [-8.84, 0.234, 16.31], [-7.608, 3.696, 16.316], [-5.184, 1.939, 16.293], [-6.395, 2.824, 17.797], [-1.643, 2.821, 17.801], [-5.187, 4.561, 17.778], [-0.444, 4.547, 17.789], [-7.628, 1.11, 17.815], [-2.827, 1.106, 17.799], [-5.193, 1.946, 19.289], [-0.395, 1.944, 19.262], [-7.599, 3.713, 19.293], [-2.853, 3.717, 19.274], [-6.393, 0.23, 19.286], [-1.622, 0.231, 19.289], [-8.797, 2.826, 20.811], [-4.019, 2.839, 20.815], [-5.24, 4.552, 20.841], [-0.445, 4.543, 20.819], [-7.572, 1.116, 20.837], [-2.801, 1.116, 20.81], [-5.232, 1.953, 22.29], [-0.454, 1.952, 22.275], [-7.578, 3.711, 22.287], [-2.788, 3.709, 22.278], [-8.806, 0.232, 22.298], [-4.004, 0.234, 22.298], [-6.395, 2.827, 23.825], [-1.637, 2.832, 23.828], [-5.18, 4.542, 23.84], [-0.409, 4.541, 23.827], [-7.615, 1.11, 23.819], [-2.85, 1.118, 23.84], [-5.191, 1.956, 25.315], [-0.422, 1.937, 25.289], [-7.62, 3.722, 25.277], [-2.826, 3.702, 25.332], [-6.386, 0.227, 25.31], [-1.644, 0.235, 25.316]]}}, {"contact_face": "(100)", "contact_strains_percent": [5.4, -0.3], "area_angstrom2": 33.1, "formula": "C10Ga28Mo24N28", "electron_barrier_eV": 0.56, "hole_barrier_eV": 2.59, "interface_energy_J_per_m2": 2.1, "rough_electron_barriers_at_the_semiconductors_upper_and_lower_faces_from_the_field_in_its_middle_eV": [0.49, 0.64], "k_mesh": [6, 4, 1], "largest_force_eV_per_angstrom": 0.053, "relaxation_settled": true, "thickest_mixed_layer_angstrom": 0.0, "contact_atoms": 34, "contact_atoms_over_3.6_angstrom_from_the_semiconductors": 22, "structure_from_the_learned_potential": {"lattice_angstrom": [[0.0, 5.194, 0.0], [-6.377, 0.0, 0.0], [-1.611, 1.753, 33.19]], "species": ["Mo", "Mo", "Mo", "Mo", "C", "C", "Mo", "Mo", "Mo", "Mo", "N", "N", "Ga", "Ga", "Ga", "Ga", "N", "N", "N", "N", "Ga", "Ga", "Ga", "N", "Ga", "N", "Ga", "N", "Ga", "N", "Ga", "N", "Ga", "N", "Ga", "N", "Ga", "N", "Ga", "N", "Ga", "N", "Ga", "N", "Ga", "N", "Ga", "N", "Ga", "N", "Ga", "N", "Ga", "N", "Ga", "Ga", "N", "N", "N", "N", "Ga", "Ga", "Ga", "Ga", "N", "N", "Mo", "Mo", "Mo", "Mo", "C", "C", "Mo", "Mo", "Mo", "Mo", "C", "C", "Mo", "Mo", "Mo", "Mo", "C", "C", "Mo", "Mo", "Mo", "Mo", "C", "C"], "cartesian_positions_angstrom": [[-3.214, 2.466, -13.17], [-4.813, 5.035, -13.147], [-6.388, 2.436, -13.164], [-1.538, 5.021, -13.103], [-3.191, 0.765, -12.079], [-4.819, 3.251, -11.953], [-6.337, 4.408, -10.953], [-3.283, 4.284, -10.903], [-4.771, 1.49, -10.75], [-1.619, 1.395, -10.75], [-0.01, 0.638, -9.377], [-3.188, 0.598, -9.336], [-0.07, 2.667, -9.062], [-3.147, 2.608, -8.998], [-6.376, 5.22, -7.458], [-3.187, 5.204, -7.427], [-0.006, 3.254, -7.283], [-3.182, 3.248, -7.241], [-1.588, 0.64, -6.496], [-4.788, 0.638, -6.498], [-4.79, 2.586, -6.391], [-1.586, 2.586, -6.373], [-4.784, 0.004, -4.609], [-4.785, 3.242, -4.59], [-1.592, 0.005, -4.607], [-1.592, 3.245, -4.58], [0.0, 2.599, -3.682], [0.0, 0.642, -3.682], [-3.188, 2.599, -3.682], [-3.188, 0.642, -3.682], [-3.188, 0.002, -1.841], [-3.188, 3.239, -1.841], [0.0, 0.002, -1.841], [0.0, 3.239, -1.841], [-4.783, 2.599, -0.92], [-4.783, 0.642, -0.92], [-1.594, 2.599, -0.92], [-1.594, 0.642, -0.92], [-1.594, 0.002, 0.92], [-1.594, 3.239, 0.92], [-4.783, 0.002, 0.92], [-4.783, 3.239, 0.92], [-3.188, 2.599, 1.841], [-3.188, 0.642, 1.841], [0.0, 2.599, 1.841], [0.0, 0.642, 1.841], [0.0, 0.002, 3.682], [0.0, 3.239, 3.682], [-3.188, 0.002, 3.682], [-3.188, 3.239, 3.682], [-1.593, 2.604, 4.609], [-1.594, 0.65, 4.58], [-4.783, 2.603, 4.612], [-4.783, 0.648, 4.585], [-1.591, 5.189, 6.373], [-4.783, 5.188, 6.38], [-1.592, 3.243, 6.501], [-4.784, 3.241, 6.511], [-0.002, 0.666, 7.255], [-3.185, 0.664, 7.25], [-3.183, 2.623, 7.448], [-0.004, 2.623, 7.46], [-3.18, 5.232, 9.008], [-0.012, 5.221, 9.011], [-3.164, 3.215, 9.382], [-0.031, 3.239, 9.403], [-4.733, 4.101, 10.759], [-1.653, 4.088, 10.788], [-3.112, 1.721, 10.894], [-0.074, 1.72, 10.911], [-4.774, 2.422, 11.99], [-0.02, 5.077, 11.972], [-1.653, 0.727, 13.039], [-4.756, 0.652, 13.044], [-3.15, 3.33, 13.12], [-6.412, 3.353, 13.093], [-1.596, 2.446, 14.265], [-3.185, 5.047, 14.287], [-4.799, 4.202, 15.42], [-1.628, 4.174, 15.446], [-6.387, 1.608, 15.424], [-3.184, 1.583, 15.42], [-4.798, 2.455, 16.564], [-6.39, 5.067, 16.568], [-1.618, 0.73, 17.74], [-3.184, 3.338, 17.7], [-6.376, 3.335, 17.734], [-4.795, 0.71, 17.712], [-1.616, 2.48, 18.859], [-3.207, 5.051, 18.895]]}, "structure_relaxed_in_r2scan": {"lattice_angstrom": [[0.0, 5.194, 0.0], [-6.377, 0.0, 0.0], [-1.604, 1.714, 33.21]], "species": ["Mo", "Mo", "Mo", "Mo", "C", "C", "Mo", "Mo", "Mo", "Mo", "N", "N", "Ga", "Ga", "Ga", "Ga", "N", "N", "N", "N", "Ga", "Ga", "Ga", "N", "Ga", "N", "Ga", "N", "Ga", "N", "Ga", "N", "Ga", "N", "Ga", "N", "Ga", "N", "Ga", "N", "Ga", "N", "Ga", "N", "Ga", "N", "Ga", "N", "Ga", "N", "Ga", "N", "Ga", "N", "Ga", "Ga", "N", "N", "N", "N", "Ga", "Ga", "Ga", "Ga", "N", "N", "Mo", "Mo", "Mo", "Mo", "C", "C", "Mo", "Mo", "Mo", "Mo", "C", "C", "Mo", "Mo", "Mo", "Mo", "C", "C", "Mo", "Mo", "Mo", "Mo", "C", "C"], "cartesian_positions_angstrom": [[-3.204, 2.427, -13.179], [-4.779, 4.983, -13.159], [-6.363, 2.42, -13.146], [-1.571, 4.994, -13.115], [-3.21, 0.736, -12.083], [-4.799, 3.219, -11.937], [-6.308, 4.43, -10.988], [-3.275, 4.253, -10.916], [-4.774, 1.442, -10.697], [-1.596, 1.303, -10.729], [0.011, 0.606, -9.346], [-3.186, 0.556, -9.316], [-0.082, 2.68, -9.09], [-3.107, 2.582, -9.01], [-6.373, 5.228, -7.451], [-3.189, 5.202, -7.427], [-0.007, 3.267, -7.282], [-3.182, 3.253, -7.238], [-1.59, 0.648, -6.479], [-4.784, 0.646, -6.48], [-4.791, 2.595, -6.404], [-1.585, 2.597, -6.379], [-4.784, 0.005, -4.619], [-4.786, 3.244, -4.581], [-1.592, 0.007, -4.618], [-1.592, 3.248, -4.568], [0.0, 2.599, -3.682], [0.0, 0.642, -3.682], [-3.188, 2.599, -3.682], [-3.188, 0.642, -3.682], [-3.188, 0.002, -1.841], [-3.188, 3.239, -1.841], [0.0, 0.002, -1.841], [0.0, 3.239, -1.841], [-4.783, 2.599, -0.92], [-4.783, 0.642, -0.92], [-1.594, 2.599, -0.92], [-1.594, 0.642, -0.92], [-1.594, 0.002, 0.92], [-1.594, 3.239, 0.92], [-4.783, 0.002, 0.92], [-4.783, 3.239, 0.92], [-3.188, 2.599, 1.841], [-3.188, 0.642, 1.841], [0.0, 2.599, 1.841], [0.0, 0.642, 1.841], [0.0, 0.002, 3.682], [0.0, 3.239, 3.682], [-3.188, 0.002, 3.682], [-3.188, 3.239, 3.682], [-1.593, 2.604, 4.619], [-1.594, 0.651, 4.572], [-4.785, 2.605, 4.622], [-4.782, 0.651, 4.573], [-1.592, 5.197, 6.385], [-4.782, 5.198, 6.387], [-1.592, 3.249, 6.481], [-4.791, 3.248, 6.491], [0.001, 0.669, 7.254], [-3.186, 0.67, 7.252], [-3.188, 2.626, 7.438], [-0.009, 2.624, 7.462], [-3.166, 5.242, 9.038], [0.02, 5.198, 9.033], [-3.174, 3.183, 9.328], [-0.055, 3.201, 9.379], [-4.704, 4.034, 10.756], [-1.661, 4.05, 10.758], [-3.095, 1.75, 10.924], [-0.076, 1.714, 10.909], [-4.806, 2.375, 11.997], [-0.012, 5.035, 11.928], [-1.653, 0.67, 13.043], [-4.765, 0.636, 13.061], [-3.197, 3.252, 13.158], [-6.421, 3.331, 13.143], [-1.6, 2.38, 14.268], [-3.187, 4.99, 14.294], [-4.811, 4.1, 15.407], [-1.614, 4.128, 15.425], [-6.379, 1.533, 15.423], [-3.164, 1.519, 15.436], [-4.803, 2.384, 16.574], [-6.371, 5.003, 16.596], [-1.616, 0.673, 17.744], [-3.173, 3.261, 17.758], [-6.367, 3.28, 17.762], [-4.806, 0.67, 17.744], [-1.606, 2.418, 18.881], [-3.178, 4.988, 18.929]]}}], "notes_on_the_results": {"notes": ["the search could add or remove atoms at the chemical potentials given, as if from a reservoir, and the interface energy includes what that gained; had the two crystals been their only source, with pure elements left over, the same cells would give 2.30 J/m², or less if those elements reacted in turn"]}, "run_times": ["structure search with the learned potential PET-MAD, 2 runs (90 to 167 atoms): 472 to 637 s each on 16 vCPUs (AMD EPYC).", "r²SCAN relaxation in our DFT code, 2 runs (90 to 167 atoms): 97 to 421 s each on 16 vCPUs (AMD EPYC).", "r²SCAN single point in our DFT code (167 atoms): 1,176 s on 16 vCPUs (AMD EPYC).", "r²SCAN single point in our DFT code (90 atoms): 78 s on 16 vCPUs (AMD EPYC)."]}